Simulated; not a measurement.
{"formula": "Co2FeSi", "space_group": "Fm-3m", "property": "dilute substitutional solute", "of": {"solute": "Sb"}, "method": {"name": "r²SCAN supercell, relaxed in a fixed cell and corrected for its strain", "program": "dft", "known_error": "In pure non-magnetic metals, plain r²SCAN missed 22 measured heats of solution by 0.13 eV on average and up to 0.5, 32 changes of volume by 0.6 Å³ and up to 3.8, with transition metals' the worst, and 18 bindings with a vacancy by 0.07 eV and up to 0.2, and all three heats at saturation were 0.3 to 0.7 eV too high; no compound was checked; no magnet was checked in this functional."}, "notes": ["One atom of Sb took the place of one of Si or Fe or Co in a ferromagnetic supercell of 64 atoms that repeats every 9.7 Å, and the atoms were relaxed in the fixed cell. Each of three unlike sites was calculated.", "The remaining notes are on the crystal's structure and ground state.", "r²SCAN can give a metal moments that are too large, or that the real one lacks, and can choose the wrong order."], "structure": {"cell": {"a": 5.6}, "sites": [["Co", "8c", 0.25, 0.25, 0.25], ["Fe", "4a", 0, 0, 0], ["Si", "4b", 0.5, 0.5, 0.5]], "relaxed_in": "r²SCAN", "starting_structure": "a calculated one from the Materials Project"}, "values": {"replaces": "Si", "heat_of_solution_from_its_element_eV": 1.23, "chemical_potential_of_the_replaced_atom_for_that_heat_from_its_element_eV": -1.23, "heat_of_solution_at_saturation_eV": 1.42, "change_of_volume_Å3_per_solute_atom": 10.1}, "ground_state": {"method": "r²SCAN", "program": "dft", "energy_above_hull_meV_per_atom": 0, "magnetic_order": "ferromagnetic"}, "notes_on_the_results": {"notes": ["Its heat of solution on Si is 1.23 eV, counted from rhombohedral Sb (space group R-3m). That is for the growth of the host that favours the solute most, with a chemical potential, counted from the element at 0 K, of −1.23 eV for Si, in equilibrium with elemental Co and solid Fe₃Co₄ from Alexandria. The heat would be 2.61 eV on Fe and 5.46 eV on Co, in the growth that favours each. So those differences needn't be site preferences. The Sb prefers the site of Si to that of Fe by 1.62 eV where the host is grown poorest in Si, and the site of Si to that of Fe by 1.08 eV where it is poorest in Fe or Co. At saturation the heat on Si is 1.42 eV, with chemical potentials, counted from the elements at 0 K, of −0.19 eV for Sb and −1.23 eV for Si, in equilibrium with elemental Co, solid CoSb₃ from the Materials Project and solid Fe₃Co₄ from Alexandria. That heat depends on how stable solid Fe₃Co₄ really is, for which only a predicted structure was used. The higher the heat at saturation, the less dissolves.", "With the Sb on Si, relaxing moves the nearest atoms: 8 Co by 0.08 Å outwards; 6 Fe by 0.04 Å outwards. The Sb stays on the site, and as nearest neighbours has 8 Co at 2.50 Å and 6 Fe at 2.84 Å. By the cell's stress and the host's bulk modulus, each atom of Sb would swell the crystal by 10.1 Å³, or 92% of a mean atom's volume. For the fixed cell's strain, 0.07 eV has been taken off its energy there. For a large misfit, larger cells changed the heats by up to 0.2 eV in our three tests, and may change them by more. The Sb has next to no moment. It changes the crystal's net moment by +0.48 μB.", "On Fe the Sb would change the volume by +9.8 Å³, and has 8 Co at 2.48 Å and 6 Si at 2.88 Å. On Co it would change the volume by +14.4 Å³, and has 4 Fe at 2.50 Å, 4 Si at 2.64 Å and 6 Co at 2.81 Å.", "No site between the atoms was calculated. Each cell was relaxed again after the Sb had been pushed 0.3 Å off its place, so that no symmetry could hold it. That gained no more than 0.02 eV. A lower form may still have been missed. Zero-point motion and the entropy of vibrations are left out."]}, "run_times": {"this_property": ["Choice of a supercell: 3 s on 16 vCPUs (AMD EPYC).", "r²SCAN single point, 3 runs (4 atoms, 3,456 k-points, spin-polarised): 11 to 13 s each on 4 vCPUs (AMD EPYC), summing to 36 s.", "r²SCAN single point, 3 runs (64 atoms, 6×6×6 k-mesh, spin-polarised): 70 s to 2.1 min each on 16 vCPUs (AMD EPYC), summing to 4.8 min.", "r²SCAN relaxation in a fixed cell, 9 runs (64 atoms, 3×3×3 k-mesh, spin-polarised): from 25 s (4 steps) to 4.5 min (6 steps) on 16 vCPUs (AMD EPYC), summing to 15 min.", "Together these used 5.2 vCPU-hours.", "Its runs, timed or not, include those on the perfect crystal, but not any shared ones behind its elements' energies and its competing phases."]}}